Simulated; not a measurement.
{"film": "amorphous In–Ga–Zn oxide (In:Ga:Zn = 3:2:1)", "defect": "one added H", "method": "Plane-wave PAW DFT in VASP 6.6.1, with the potentials In_d, Ga_d_GW, Zn, O and H, at 450 eV, in a periodic amorphous cell of about 72 metal atoms, made self-consistent at the one k-point (¼, ¼, ¼). Each run begins with a rough one in PBEsol, which in a charged cell gives a BRMIX warning, as it starts from neutral atoms. Every run is a single point at a structure that r²SCAN relaxed in our DFT code, in a cell that a learned potential had quenched. A defect's structure is a minimum from a search about one site. It needn't be the lowest there, nor its charge the stable one. The cell has one defect for about 100 O, and a uniform background cancels any charge. Its O are matched to the perfect film's by the least movement, which also names any vacant site, and a distance from the defect is from the nearest of that site and its H. r²SCAN and LAK are meta-GGAs, and HSE06 is a screened hybrid. A quadrupole coupling, as NMR sees it, is C_Q = eQV_zz/h, where V_zz is the largest principal value in size of the electric field gradient at the nucleus, with the atoms at rest and no spin. η is that tensor's asymmetry, from 0 to 1, and near 1 the sign of C_Q means little. Q is 2.85783 for ²H, −25.58 for ¹⁷O, 772 for ¹¹⁵In, 107 for ⁷¹Ga and 122 for ⁶⁷Zn, in mb (Pyykkö, Mol. Phys. 116, 1328, 2018), the last good to 8%. The cores are frozen, so their polarisation is left out. The atoms described are any H, any hydroxyl's O, the nearest metal to any H on metal and, where electrons are trapped, the nearby metal or pair of metals whose spheres gain most s electrons in r²SCAN. Beside an H, those must also match the metals that hold the electrons in our DFT code. If that leaves no O or no metal, the most changed one is added, which is that within 4 Å whose 1s level the defect moves most, up or down. In, Ga and Zn count as bonded to O within 2.65, 2.35 and 2.5 Å, and to H within 2.45, 2.2 and 2.25, and H to O within 1.3.", "film's_making": "The film is modelled by 8 cubic, periodic and stoichiometric cells of 174 atoms, with no surface and no hydrogen of their own. A learned potential cooled each from a melt, at 10 K/ps from 1,900 to 700 K, at no pressure. r²SCAN relaxed the cells to zero pressure, though a cube keeps a shear stress of about 1 GPa, and aged them: it put a vacancy (neutral, and +2) or a proton at each O, or a hydride beside each metal atom, relaxed, undid that and relaxed again, and kept any form that was over 0.04 eV lower with no O–O or metal–metal bond. A wider search can still find lower ones. A sputtered or ALD film isn't made so, and its structure may differ.", "known_errors": "Against PySCF's r²SCAN with all electrons in 11 small molecules, the gradients at In, Ga and Zn were on average 10 to 12% too small with the usual potentials, and 2 to 4% with semicore ones, which free the next s and p shells. With either they were about 4% too small at O, and 3% too large at H. In four cells of amorphous InGaZnO₄, semicore potentials raised In's by 10%, Ga's by 9% and Zn's by 4%. No value here is corrected for that. In five defects' cells with the usual potentials, a cutoff of 600 eV or four k-points moved an element's in r²SCAN by under 1% on average. No larger cell was tried, and no second code has repeated a film.", "lab_check": "Against seven measured couplings of Zn, Ga and O in crystalline oxides and hydroxides, r²SCAN's median miss was 20%, which misses our bar of 15%, LAK's 20% and HSE06's 18%. r²SCAN's were 20 to 26% too small at three Ga, 43% at the one Zn, and up to 17% too large at three O. With semicore potentials, which we tried afterwards, its median miss was 18%. We found none at In or H, or in a film.", "series": "Quadrupole couplings: added H atoms in amorphous In–Ga–Zn oxide (In:Ga:Zn = 3:2:1)", "cell": {"name": "cell 8, site 126", "atoms_with_no_defect": "In36 Ga24 Zn12 O102", "side_Å": 13.08, "film's_density_g/cm³": 6.15}, "charge": "−1", "hydrogen_is": "H on metal", "atoms_within_4_Å_of_the_defect_or_described_below,_by_their_numbers_in_this_cell,_xyz_in_Å": "H 174: 0.00 0.00 0.00; In 15: 1.75 0.42 0.41; In 5: -1.58 0.59 -0.94; O 97: 1.83 -1.43 -0.84; O 148: -0.20 0.32 2.50; O 99: -0.67 -0.74 -2.38; O 126: 0.93 2.47 -0.09; O 93: -1.73 1.90 0.86; O 156: -2.61 -0.61 0.47; Ga 45: 0.34 -2.24 -1.84; O 120: 1.86 -1.27 1.96; Ga 49: -2.12 0.23 2.09; Ga 41: -0.01 -1.50 2.74; Zn 66: -1.94 -2.47 0.60; O 75: -0.53 1.87 -2.56; O 119: -0.22 -2.88 1.47; Ga 50: -0.23 3.08 1.34; Ga 56: 0.80 2.95 -1.86; O 165: -1.29 -3.11 -1.26; O 74: 2.61 1.50 2.06; O 152: 3.47 0.88 -0.88; In 24: 1.87 -3.10 0.79; O 123: -1.94 -1.61 2.98; Ga 39: -0.61 0.34 -3.85; Ga 52: 3.39 -1.03 -1.82", "about_this_form": ["This form came from a search for H on metal, which usually isn't the lowest at this charge: in r²SCAN a hydroxyl beside a metal–metal bond is often lower.", "The film doesn't go back once this defect is undone, so its changes include a lasting rearrangement."], "nuclei": [{"nucleus": "²H of atom 174", "is": "an H on metal", "neighbours_(and_how_many_O_each_metal_has)": "In at 1.84 Å (5 O), In at 1.93 Å (5 O); nearest O at 2.47 and 2.53 Å", "C_Q_MHz": {"r²SCAN": 0.067, "LAK": 0.07, "HSE06": 0.069}, "η": {"r²SCAN": 0.15, "LAK": 0.14, "HSE06": 0.16}}, {"nucleus": "¹⁷O of atom 75", "is": "the most changed O within 4 Å", "neighbours_(and_how_many_O_each_metal_has)": "Ga at 1.85 Å (4 O), Ga at 2.00 Å (4 O), In at 2.21 Å (6 O), In at 2.32 Å (5 O)", "from_the_defect_Å": 3.21, "in_the_perfect_film": "Ga at 1.83 Å (4 O), Ga at 1.89 Å (4 O), In at 2.11 Å (6 O)", "moved_from_there_Å": 0.2, "in_the_perfect_film_in_r²SCAN": {"C_Q_MHz": 5.43, "η": 0.36}, "C_Q_MHz": {"r²SCAN": -2.5, "LAK": -2.38, "HSE06": -2.53}, "η": {"r²SCAN": 0.37, "LAK": 0.39, "HSE06": 0.35}}, {"nucleus": "¹¹⁵In of atom 15", "is": "the nearest metal to an H on metal", "neighbours": "O at 2.16, 2.20, 2.23, 2.27 and 2.29 Å; H at 1.84 Å; nearest metal Ga at 3.13 Å", "from_the_defect_Å": 1.84, "in_the_perfect_film": "O at 2.15, 2.17, 2.19, 2.19, 2.23 and 2.30 Å; nearest metal Ga at 3.10 Å", "moved_from_there_Å": 0.25, "in_the_perfect_film_in_r²SCAN": {"C_Q_MHz": 136, "η": 0.06}, "C_Q_MHz": {"r²SCAN": -200, "LAK": -200, "HSE06": -207}, "η": {"r²SCAN": 0.39, "LAK": 0.38, "HSE06": 0.4}}], "other_atoms_within_4_Å": {"columns": "the atom (and its neighbours), its distance from the defect in Å, C_Q in MHz in the perfect film in r²SCAN, the same here in r²SCAN, LAK and HSE06, and η here in r²SCAN", "rows": ["In 5 (5 O and 1 H, was 5 O) 1.93 160 200 196 209 0.18", "O 97 (In2Ga2) 2.47 3.07 -2.96 -2.88 -3.02 0.86", "O 148 (InGa2, was In2Ga2) 2.53 3.31 4.48 4.28 4.62 0.66", "O 99 (InGa2) 2.58 6.14 6.13 5.76 6.32 0.31", "O 126 (InGa2) 2.64 6.00 6.11 5.87 6.22 0.82", "O 93 (In2Ga2, was InGa2) 2.71 5.34 2.22 2.09 2.29 0.27", "O 156 (In2GaZn) 2.72 -2.57 -2.62 -2.57 -2.66 0.61", "Ga 45 (5 O) 2.92 -13.9 -8.1 -8.1 -8.4 0.20", "O 120 (In3Ga) 2.99 -2.14 -1.99 -1.83 -2.14 0.57", "Ga 49 (5 O) 2.99 20.5 -22.7 -23.0 -23.5 0.20", "Ga 41 (5 O) 3.13 6.6 -8.6 -8.7 -8.8 0.89", "Zn 66 (4 O) 3.19 -19.9 18.5 18.8 19.0 0.93", "O 119 (In2GaZn) 3.24 1.81 1.28 1.26 1.25 0.29", "Ga 50 (5 O) 3.36 3.2 4.9 5.1 5.1 0.80", "Ga 56 (4 O) 3.58 23.9 -20.2 -20.3 -21.3 0.98", "O 165 (InGa2Zn) 3.60 1.04 -1.16 -1.12 -1.22 0.16", "O 74 (In3Ga) 3.65 -1.63 2.17 2.00 2.29 0.65", "O 152 (In2Ga2) 3.69 -2.58 -2.74 -2.61 -2.91 0.32", "In 24 (6 O) 3.71 -249 -230 -229 -245 0.29", "O 123 (InGa2) 3.90 5.61 4.69 4.48 4.84 0.95", "Ga 39 (4 O) 3.91 -18.7 32.0 32.2 33.2 0.29", "Ga 52 (5 O) 3.98 -17.7 -16.5 -16.6 -17.2 0.23"]}, "run_times": ["r²SCAN ground state, with core levels and field gradients, in VASP, 2 runs (174 to 175 atoms): 703 to 997 s each on 16 vCPUs (Intel Xeon).", "LAK ground state, with core levels and field gradients, in VASP (175 atoms): 1,093 s on 16 vCPUs (AMD EPYC).", "HSE06 ground state, with core levels and field gradients, in VASP (175 atoms): 4,287 s on 16 vCPUs (Intel Xeon)."]}